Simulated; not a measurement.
{"formula": "AgCuZnSnTe4", "space_group": "I-4", "property": "point defect", "of": {"defect": "Sb on Sn's site"}, "method": {"name": "r²SCAN+rVV10 supercell at one k-point, searched from several starting structures in PBEsol, corrected for its size, and set against HSE06's band edges", "program": "VASP 6.6.1, with our DFT code for the band edges and the permittivity, and pydefect 0.10.1 for the correction", "known_error": "Twenty donors' levels were 0.15 eV from measured ones on average, but the seven deeper than 0.1 eV were 0.4 off and the worst 1.4; formation energies were 0.5 eV off for Schottky and Frenkel pairs, nearly all in halides, and a like calculation of neutral oxygen vacancies was 0.8 eV off; those tests had no host whose gap r²SCAN closes."}, "notes": ["Charges from +1 to −1 were calculated, in a supercell of 48 atoms whose images lie 11.6 Å apart. There, at one mean-value k-point, away from Γ, VASP relaxed eleven defect structures with PBEsol, and then, with r²SCAN+rVV10, the best at each charge that the defect held. A relaxation stops, often at its first step in the second functional, once it is predicted to gain under 4 meV more in the first or 8 meV in the second, and that gain is counted. One that runs out of steps may have up to 50 meV left. The size correction (after Kumagai and Oba) uses a static permittivity of 10.8 to 11.4 by axis, from our DFT code's perturbation theory with r²SCAN. That functional gives this crystal next to no gap, so the permittivity is a rough one, from a coarse k-mesh that avoids the points of high symmetry, and with the response to a field in HSE06.", "The remaining notes are on the crystal's structure and ground state.", "r²SCAN+rVV10 puts Cu's and Ag's filled d levels too high, so such a compound's gap is typically 0.6 to 1.1 eV too narrow, and can close."], "caution": "Some of these results are doubtful; see the notes after them.", "structure": {"cell": {"a": 6.198, "c": 12.423}, "sites": [["Ag", "2a", 0, 0, 0], ["Cu", "2b", 0, 0, 0.5], ["Zn", "2c", 0, 0.5, 0.25], ["Sn", "2d", 0, 0.5, 0.75], ["Te", "8g", 0.2263, 0.2468, 0.3807]], "relaxed_in": "r²SCAN+rVV10", "starting_structure": "a calculated one from the Open Quantum Materials Database"}, "values": {"host_band_gap_eV": 0.44, "stable_charges": [1, 0], "transition_levels": [{"charges": "+1/0", "above_valence_band_eV": 0.14, "below_conduction_band_eV": 0.3}], "formation_energy_with_fermi_level_at_valence_band_top_eV": {"+1": 0.54, "0": 0.68, "-1": 1.24}, "formation_energy_with_fermi_level_in_mid_gap_eV": 0.68, "growth_for_these_energies": {"favours_the_defect": "most", "chemical_potentials_from_elements_at_0_K_eV": {"Sb": -0.33, "Sn": -0.71}, "in_equilibrium_with": ["the phases into which the crystal would decompose, in its place", "elemental Te", "solid Ag₂Te from the Materials Project", "solid AgSnTe₂ (structure by analogy)", "solid AgSb₆Te₁₀ (structure by analogy)"]}, "unpaired_electrons": {"+1": 0, "0": 1}}, "ground_state": {"method": "r²SCAN+rVV10", "program": "our DFT code", "energy_above_hull_meV_per_atom": 26, "magnetic_order": "none"}, "notes_on_the_results": {"notes": ["Aligned by the mean electrostatic potential, HSE06's valence-band top lies 0.34 eV below r²SCAN+rVV10's, and its conduction-band bottom 0.12 eV above r²SCAN+rVV10's, whose bands overlap by 0.03 eV with the supercell's settings. Since its bands meet or nearly do, r²SCAN+rVV10's edges needn't be the same states as HSE06's, so whatever rests on them is rough. Spin–orbit coupling is left out, and may narrow that gap by up to a few tenths of an eV. Unless it is said below, a deep level stays put while those edges move, so its depth changes by that edge's shift.", "No negative state was found to be stable in the gap (though the crossing (0/−1) lies only 0.12 eV inside the conduction band).", "At a charge of +1, it has 4 Te at 2.83 Å, where Sn had 4 Te at 2.80 Å. At a charge of 0, with one unpaired electron and 66% of the atoms' spin on four Te and one Sb, it has 4 Te at 2.88 Å, where Sn had 4 Te at 2.80 Å.", "These energies put the crystal 26 meV per atom above its competing phases of other formulas, which is within the functional's error, so it is taken as level with them, which narrows the chemical potentials' range or fixes them.", "Not every starting structure settled in the search for a distortion that traps an electron at a charge of +1, so a lower state at a charge of 0 may have been missed.", "The level (+1/0) lies inside r²SCAN's own valence band, and would leave the gap if it moved with that edge to HSE06's. Only the nearest neighbours are listed, so longer bonds may be left out."]}, "run_times": {"this_property": ["Our DFT code, r²SCAN single point, 2 runs (8 atoms): 9 s (36 k-points) and 49 s (432 k-points) on 4 vCPUs (Intel Xeon).", "Our DFT code, r²SCAN single point with band energies, 3 runs (8 atoms): from 30 s (75 k-points, bands at 4 k-points) to 54 s (200 k-points, bands at 143 k-points) on 4 vCPUs, summing to 1.9 min.", "Our DFT code, r²SCAN single point with band energies (8 atoms, 200 k-points, bands at 476 k-points): 4 s on one H100 GPU.", "Our DFT code, HSE06 single point with band energies, 2 runs (8 atoms, 75 k-points): 65 s (bands at 3 k-points) and 1.9 min (bands at 2 k-points) on 16 vCPUs (AMD EPYC).", "Our DFT code, HSE06 single point (8 atoms, 75 k-points): 60 s on 16 vCPUs (Intel Xeon 6975P-C).", "Our DFT code, r²SCAN DFPT permittivity and Born charges with their ground state, stopped by an error (8 atoms, 32 k-points): 11 s on 16 vCPUs (AMD EPYC).", "Our DFT code, HSE06 DFPT permittivity and Born charges with their ground state (8 atoms, 32 k-points): 26 min on 16 vCPUs (Intel Xeon 6975P-C).", "Our DFT code, r²SCAN DFPT Γ-point phonons with their ground state (8 atoms, 32 k-points): 63 min on 4 vCPUs (Intel Xeon 6975P-C).", "pydefect, finite-size charge corrections, 10 runs: 2 to 3 s each on 4 vCPUs (AMD EPYC), summing to 22 s.", "Its runs, timed or not, include those on the perfect crystal, and any on an element, but not those behind its hull of competing phases."]}}